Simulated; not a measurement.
{"formula": "VF5", "space_group": "Pnma", "property": "relaxed structure and formation energy", "method": {"name": "r²SCAN+rVV10", "program": "dft", "known_error": "On crystals of molecules or chains in our tests, it missed measured formation enthalpies by 0.07 eV per atom and volumes by 3% on average; but in 131 F-rich crystals, r²SCAN+rVV10, mostly without a U, made every volume smaller than the measured one, by 6% on average. Its competing phases and elements may have used any of our builds. Put on one zero, their energies agreed within 0.13 meV per atom in nine of ten, but about one magnetic run in fifty ended in another state."}, "notes": ["The hull is built from a list of measured and predicted phases of these elements, in the same method. Most of those were relaxed by a learned potential and then loosely by DFT, which in a few left the potential's cell as it was.", "In our tests the cohesive energies of 22 transition metals missed by 0.4 eV per atom on average, and a compound carries its elements' errors in proportion.", "A label such as F1 counts that element's sites, in the structure's order.", "A crystal with this formula and space group has been made, but this one began from another, predicted structure, and needn't have the same arrangement of atoms.", "The formation energy is relative to bcc V and F₂ molecules.", "The relaxed crystal is itself among the listed phases, one from the Materials Project.", "The gap of a halide in r²SCAN+rVV10 is typically 25 to 35% too narrow, by our tests."], "structure": {"cell": {"a": 5.124, "b": 8.302, "c": 7.693}, "sites": [["V", "4c", 0.2347, 0.25, 0.0643], ["F", "4c", 0.0343, 0.25, 0.531], ["F", "4c", 0.0572, 0.25, 0.879], ["F", "4c", 0.4295, 0.25, 0.2943], ["F", "8d", 0.234, 0.0443, 0.1025]], "relaxed_in": "r²SCAN+rVV10", "before_relaxation": {"source": "a calculated one from the Materials Project", "space_group": "Pnma", "cell": {"a": 5.157, "b": 8.448, "c": 7.764}, "sites": [["V", "4c", 0.2308, 0.25, 0.0661], ["F", "4c", 0.0289, 0.25, 0.5319], ["F", "4c", 0.0498, 0.25, 0.8823], ["F", "4c", 0.4268, 0.25, 0.2919], ["F", "8d", 0.2293, 0.0461, 0.1026]]}}, "values": {"formation_energy_eV_per_atom": -2.939, "energy_above_hull_meV_per_atom": 10, "cohesive_energy_eV_per_atom": 4.5, "band_gap_eV": 3.27, "gap_is_direct": false, "least_direct_gap_eV": 3.29, "density_g_per_cm3": 2.96, "volume_Å3_per_atom": 13.64, "magnetic_order": "none", "dimensions_of_bonding": 1, "is_polar": false, "nearest_neighbours_Å": {"V–F": 1.69}, "neighbours": {"V": "6 F at 1.69 to 2.03 Å [VF₆ octahedron, uneven bonds, angles 82 to 98°]", "F1": "1 V at 1.70 Å", "F2": "1 V at 1.69 Å", "F3": "2 V at 1.90 and 2.03 Å (154° apart)", "F4": "1 V at 1.73 Å"}, "shortest_distances_of_other_pairs_Å": {"V–V": 3.84}, "lowest_mixture_of_other_formulas": [{"formula": "V2F9", "space_group": "Cmcm", "share_of_atoms": 0.917, "formation_energy_eV_per_atom": -2.991, "structure_is_from": "the Materials Project"}, {"formula": "F2", "space_group": "Cmce", "share_of_atoms": 0.083, "formation_energy_eV_per_atom": -0.092, "structure_is_from": "the Materials Project"}], "energy_above_that_mixture_meV_per_atom": -190}, "measured": ["Measured on VF5 (orthorhombic, Pnma): formation enthalpy -1481 kJ/mol.", "Measured on VF5 (orthorhombic, Pnma): formation enthalpy -1481 kJ/mol, or -2.558 eV/atom."], "notes_on_the_results": {"notes": ["DFT reaches this structure both by itself and after a learned potential has taken the relaxation's first steps. No distortion of lower symmetry was looked for, except any that an order of spins or orbitals brings, so the crystal may be unstable against one.", "Through its 6 F, V shares corners with 2 V (V–F–V 154°).", "The strongest bonds, judged by their lengths, form chains, and the shortest contact between those is F–F at 2.68 Å.", "The crystal lies 10 meV per atom above another structure of this formula, a measured one (COD 1533109) in space group Pnma too but with its atoms arranged differently. That structure has a formation energy of −2.949 eV per atom and 13.0 Å³ per atom, and is listed with 48 atoms in its primitive cell. On its own mesh of k-points, that structure's gap is 3.3 eV in r²SCAN+rVV10.", "No moments survive from a start with parallel spins.", "The band gap is indirect, from a point near k = (0.25, 0, 0) to Γ. The least direct gap lies at Γ. Here k is in the reciprocal axes of the conventional cell."]}, "run_times": {"relaxation_and_ground_state": ["The learned potential PET-OMat, first guess at the structure, which DFT may not use (24 atoms): 13 s on 4 vCPUs (AMD EPYC).", "r²SCAN+rVV10 single point (24 atoms, 24 k-points, spin-polarised): 24 s on 4 vCPUs (AMD EPYC).", "r²SCAN+rVV10 single point (24 atoms, 45 k-points, spin-polarised): 8 s on 16 vCPUs (AMD EPYC).", "r²SCAN+rVV10 relaxation, 5 runs (24 atoms): from 7 s (45 k-points, 2 steps) to 20 s (24 k-points, 6 steps) on 16 vCPUs (AMD EPYC), summing to 65 s.", "r²SCAN+rVV10 single point with band energies, 2 runs (24 atoms, 45 k-points): 6 s (bands at 19 k-points) and 10 s (bands at 56 k-points) on 16 vCPUs (AMD EPYC).", "Together these used 26 vCPU-minutes."]}}